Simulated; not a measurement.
{"material": "amorphous Ge₃₈Sb₂₉Se₃₃", "nominal_atomic_percent": {"Ge": 38.0, "Sb": 29.0, "Se": 33.0}, "how_its_cells_were_made": "A learned potential (a NEP) cooled 6 melts of about 100 atoms (starting temperature 1200 K) at 0.7 K/ps, under 0.3 GPa, and another, PET-MAD, annealed them. VASP, in r²SCAN+rVV10 without spin, then relaxed each glass's atoms and volume at 0 K. The melts were cooled under a load, which was chosen to bring six trial glasses near their measured densities. So fast a quench leaves more disorder than a real glass has, and the composition may really crystallise or unmix.", "cell": "Number 2 of 6. One cell's values scatter about the glass's.", "atoms_in_the_cell": {"Ge": 39, "Sb": 30, "Se": 34}, "structure": {"method": "A learned potential's quench, last relaxed in r²SCAN+rVV10 by our DFT code.", "cubic_cell_side_angstrom": 14.171, "positions_angstrom": {"Ge": [[1.69, 4.37, 11.13], [9.89, 12.54, 8.28], [0.93, 3.32, 3.52], [6.23, 3.08, 4.97], [1.81, 7.18, 4.43], [12.05, 0.63, 10.52], [6.35, 2.18, 7.47], [3.22, 0.37, 4.37], [2.37, 11.05, 10.96], [2.78, 4.9, 3.8], [13.43, 3.95, 1.75], [0.88, 4.2, 7.46], [8.31, 7.17, 3.51], [6.49, 1.78, 11.4], [9.82, 0.16, 5.31], [1.41, 13.24, 9.98], [11.76, 4.48, 8.54], [5.77, 1.04, 0.94], [5.13, 4.03, 8.76], [13.51, 6.19, 13.27], [11.41, 13.2, 2.05], [11.12, 9.05, 12.98], [6.2, 7.69, 10.36], [8.0, 9.0, 9.18], [10.83, 10.91, 11.33], [13.36, 4.26, 11.59], [10.25, 9.51, 1.11], [10.1, 7.3, 6.76], [4.94, 12.09, 7.74], [6.51, 6.85, 6.41], [5.57, 8.51, 12.58], [3.61, 6.94, 13.08], [8.08, 8.36, 1.38], [6.52, 5.14, 10.5], [2.63, 0.89, 8.67], [8.74, 2.04, 8.43], [5.96, 13.49, 2.72], [2.72, 3.36, 9.05], [9.31, 2.28, 0.01]], "Sb": [[9.58, 4.85, 3.84], [5.86, 11.03, 13.5], [5.95, 9.85, 2.0], [3.93, 5.13, 1.33], [11.63, 9.18, 3.44], [7.39, 6.86, 13.55], [9.97, 6.82, 12.13], [12.37, 5.96, 6.15], [1.46, 10.6, 4.36], [9.19, 9.18, 5.05], [6.55, 9.51, 6.94], [0.63, 8.87, 10.33], [2.7, 3.33, 13.52], [13.81, 8.89, 13.11], [3.41, 0.54, 13.92], [0.56, 8.59, 2.41], [12.03, 6.29, 3.28], [11.03, 1.65, 2.0], [9.33, 11.98, 0.84], [2.97, 8.79, 0.78], [0.56, 7.47, 6.86], [1.48, 14.11, 6.4], [2.95, 11.37, 13.65], [8.45, 4.51, 1.16], [6.07, 3.36, 2.17], [13.86, 12.31, 13.02], [7.84, 11.7, 3.23], [4.32, 8.51, 8.65], [9.17, 4.22, 10.08], [13.23, 13.05, 8.64]], "Se": [[8.18, 13.1, 6.54], [11.59, 12.91, 4.48], [7.59, 0.66, 13.53], [0.72, 5.84, 1.05], [5.67, 0.57, 4.79], [11.24, 5.99, 0.11], [9.44, 0.24, 9.91], [8.41, 5.5, 7.08], [0.64, 0.35, 11.94], [6.06, 6.52, 4.08], [0.17, 2.57, 5.68], [8.57, 11.2, 10.22], [5.01, 0.33, 8.59], [3.78, 12.5, 3.07], [3.4, 8.96, 4.85], [13.67, 12.57, 1.43], [13.9, 9.86, 6.21], [2.45, 6.77, 10.81], [12.79, 6.15, 9.98], [13.52, 2.8, 8.95], [10.24, 8.22, 8.95], [5.71, 3.89, 12.47], [4.47, 5.95, 7.33], [0.21, 2.58, 14.09], [3.81, 3.37, 5.35], [4.65, 10.96, 10.04], [4.61, 0.21, 11.67], [10.52, 1.94, 6.75], [2.6, 11.84, 7.27], [12.56, 10.71, 9.61], [10.38, 2.93, 12.16], [11.32, 13.09, 12.38], [2.01, 1.38, 2.6], [8.82, 1.17, 3.37]]}}, "density": {"method": "The volume that VASP's r²SCAN+rVV10 gave after the learned potential's quench.", "known_error": "It was about 4% under the measured density in 32 chalcogenide glasses and films.", "g_per_cm3": 5.35}, "thermal_conductivity": {"method": "Calculated by the harmonic theory of Allen and Feldman, in r²SCAN+rVV10 without spin, by our plane-wave PAW DFT code. That relaxed the cell's atoms again at its volume, to 0.003 eV/Å, and found its force constants by perturbation theory, at 300 eV and Γ. They were interpolated to 4×4×4 wavevectors. The long-ranged forces of the Born charges are left out in this cell, where the filled and empty levels at that k-point, which may be a defect's, lie within 0.5 eV, and the levels there are smeared by 0.05 eV. A mode's diffusivity sums its couplings to the others by the heat flux, and we gave that sum's delta function a Gaussian's standard deviation of 0.39 meV, which is four spacings of the lower half of the modes. The modes have Bose–Einstein statistics, and the structure is frozen at every temperature. Anharmonicity, the long free paths of sound waves, any electrons' heat and a film's interfaces are left out.", "known_error": "It usually reads low, and it failed its check on changes. For about 35 chalcogenide glasses and films at room temperature, it gave a median of about 0.75 of the measured value, and 0.6 to 1.15 for eight in ten. Most bulk selenides read about 0.7, as did Ge₂Sb₂Te₅, the best-measured film, while one laboratory's films and two Te-rich glasses mostly read high. It followed the changes among bulk Ge–Ga–Se glasses, but among like tellurides it did worse than assuming none. Other temperatures are unchecked, and many such glasses soften or crystallise below 600 K.", "at_300_k_w_per_m_k": 0.182, "along_x_y_and_z_at_300_k_w_per_m_k": [0.162, 0.177, 0.207], "by_temperature_w_per_m_k": {"100 K": 0.164, "150 K": 0.175, "200 K": 0.179, "250 K": 0.181, "300 K": 0.182, "400 K": 0.183, "500 K": 0.184, "600 K": 0.184}}, "run_times": ["r²SCAN+rVV10 relaxation, perturbation theory and Allen–Feldman sums in our DFT code (103 atoms): 1,146 s on 16 vCPUs (AMD EPYC)."]}